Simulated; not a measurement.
{"formula": "Ag8GeS6", "space_group": "Pna2_1", "property": "point defect", "of": {"defect": "Ge on S's site", "site": ["S", "4a", 0.2402, 0.7286, 0.1125]}, "method": {"name": "r²SCAN supercell at one k-point, searched from several starting structures in PBEsol, corrected for its size, and set against HSE06's band edges", "program": "VASP 6.6.1, with our DFT code for the band edges and the permittivity, and pydefect 0.10.1 for the correction"}, "notes": ["Charges from +2 to −2 were calculated, in a supercell of 120 atoms whose images lie 13.0 Å apart. There, at one mean-value k-point, away from Γ, VASP relaxed 20 defect structures with PBEsol, and then, with r²SCAN, the best at each charge that the defect held. A relaxation stops, often at its first step in the second functional, once it is predicted to gain under 4 meV more in the first or 8 meV in the second, and that gain is counted. One that runs out of steps may have up to 50 meV left. The size correction (after Kumagai and Oba) uses a static permittivity taken as 13.6 to 17.6 by axis. In our DFT code's perturbation theory with r²SCAN a polar vibration is too near zero in frequency to fix the permittivity, and that vibration is taken as real and very soft. Of three sites it is on the one that is lowest at a charge of −2, by 0.03 and 0.18 eV in PBEsol. Its other charges were started only there, and on another site its levels may differ. Of the six sites that S has, only three were calculated.", "Only the nearest neighbours are listed, so longer bonds may be left out.", "The remaining notes are on the crystal's structure and ground state.", "r²SCAN puts Cu's and Ag's filled d levels too high, so such a compound's gap is typically 0.6 to 1.1 eV too narrow, and can close."], "caution": "Some of these results are doubtful; see the notes after them.", "values": {"stable_charges": null, "transition_levels": null, "formation_energy_with_fermi_level_at_valence_band_top_eV": null, "formation_energy_with_fermi_level_in_mid_gap_eV": null}, "structure": {"cell": {"a": 15.187, "b": 7.489, "c": 10.618}, "sites": [["Ag", "4a", 0.0137, 0.0175, 0], ["Ag", "4a", 0.059, 0.2337, 0.2236], ["Ag", "4a", 0.0683, 0.5725, 0.9048], ["Ag", "4a", 0.0911, 0.6064, 0.5825], ["Ag", "4a", 0.1324, 0.2698, 0.7582], ["Ag", "4a", 0.2234, 0.0057, 0.9714], ["Ag", "4a", 0.2305, 0.8765, 0.5755], ["Ag", "4a", 0.2407, 0.6353, 0.7945], ["Ge", "4a", 0.1234, 0.7317, 0.2372], ["S", "4a", 0.004, 0.7274, 0.1164], ["S", "4a", 0.1139, 0.8259, 0.7549], ["S", "4a", 0.1204, 0.2709, -0.0056], ["S", "4a", 0.1217, 0.4942, 0.3631], ["S", "4a", 0.1276, 0.9727, 0.3612], ["S", "4a", 0.2402, 0.7286, 0.1125]], "relaxed_in": "r²SCAN", "starting_structure": "a measured one from the Crystallography Open Database"}, "ground_state": {"method": "r²SCAN", "program": "our DFT code", "energy_above_hull_meV_per_atom": 0, "magnetic_order": "none"}, "notes_on_the_results": {"notes": ["The band edges are HSE06's, by our DFT code, 1.5 eV apart. Aligned by the mean electrostatic potential, HSE06's valence-band top lies 0.49 eV below r²SCAN's, and its conduction-band bottom 0.10 eV above r²SCAN's, whose gap is 0.94 eV with the supercell's settings. Unless it is said below, a deep level stays put while those edges move, so its depth changes by that edge's shift.", "The defect's levels aren't settled, since at a charge of +2 the whole cell rearranged. Started from the same rearrangement, the perfect supercell gains nothing that matters in PBEsol, so the rearrangement is the defect's own, and reaches too far for this cell.", "The study goes on without counting those runs of the defect, so none of the numbers below is settled. As the Fermi level rises through the gap, the defect's charge goes from +2 to +1, then 0, then −1, then −2. (+2/+1) lies 0.42 eV above the valence-band top and 1.11 eV below the conduction-band bottom. (+1/0) lies 0.80 eV above the valence-band top and 0.74 eV below the conduction-band bottom. (0/−1) lies 1.33 eV above the valence-band top and 0.20 eV below the conduction-band bottom. (−1/−2) lies 1.40 eV above the valence-band top and 0.14 eV below the conduction-band bottom.", "At a charge of −2, it has 1 Ge at 2.40 Å and 5 Ag at 2.50 to 2.62 Å, where S had 1 Ge at 2.21 Å and 3 Ag at 2.50 to 2.70 Å, and 5 Ag atoms have moved 0.8 to 1.0 Å off their sites. At a charge of −1, with one unpaired electron and 36% of the atoms' spin on one Ge and one Ag, it has 1 Ge at 2.42 Å and 5 Ag at 2.56 to 2.71 Å, where S had 1 Ge at 2.21 Å and 3 Ag at 2.50 to 2.70 Å, and 3 Ag atoms have moved 0.9 to 1.1 Å off their sites. At a charge of 0, it has 1 Ge at 2.44 Å and 4 Ag at 2.50 to 2.94 Å, where S had 1 Ge at 2.21 Å and 3 Ag at 2.50 to 2.70 Å, and one Ag atom has moved 1.2 Å off its site. At a charge of +1, with one unpaired electron and 33% of the atoms' spin on one Ge and one Ag, it has 1 Ge at 2.46 Å and 4 Ag at 2.56 to 2.98 Å, where S had 1 Ge at 2.21 Å and 3 Ag at 2.50 to 2.70 Å, and one Ag atom has moved 1.1 Å off its site. At a charge of +2, it has 1 Ge at 2.51 Å and 4 Ag at 2.68 to 2.85 Å, where S had 1 Ge at 2.21 Å and 3 Ag at 2.50 to 2.70 Å, and lies 0.4 Å off the site.", "Formation energy, not settled: 1.93 eV with the Fermi level in mid-gap (0.74 eV at the valence-band top and 1.62 eV at the conduction-band bottom), under the conditions of growth that favour the defect most, with chemical potentials, counted from the elements at 0 K, of −0.22 eV for Ge and −0.53 eV for S, in equilibrium with elemental Ag and solid Ag₁₀Ge₃S₁₁ (structure by analogy). Under the conditions that favour it least, it costs 2.07 eV more.", "At a charge of 0 the defect can capture a hole from the valence-band top, which frees 0.80 eV. Its luminescence isn't settled, since its levels aren't, so these numbers are only for information. The atoms then move, by 5.2 amu^½ Å in mass-weighted distance, and give 0.20 eV to phonons, so the emission peaks at 0.60 eV. Of that relaxation, 0.07 eV is the correction for the cell's size, mostly for the ions' polarisation beyond it. The motion and its forces are only those within the cell. By the forces that set off that motion, the phonons' mean energy is 18 meV, and so the Huang–Rhys factor is 11. That makes the band 0.14 eV wide at half its height in the cold, and 0.24 eV at 300 K. The two states' parabolas cross 0.46 eV up, which is the classical barrier to capture without light. Any error in HSE06's gap passes into these energies.", "At a charge of +2 at least one starting structure didn't settle, or rearranged the whole cell, and is left out. That near the conduction-band bottom, and at so high a charge, (−1/−2) may not lie in the gap at all, given the error of the correction for the cell's size.", "These further numbers aren't settled. Another state at a charge of +2 isn't counted, since the whole cell rearranged. If it is counted, then by r²SCAN's own states, at +2, +1, 0, −1 and −2, (+2/+1) lies 0.62 eV above the valence-band top."], "on_the_method": {"known_error": "This sort of defect wasn't checked systematically, but donors' levels deeper than 0.1 eV were 0.4 eV from measured ones on average, and anion vacancies' 0.6 eV; formation energies were 0.5 eV off for Schottky and Frenkel pairs, nearly all in halides, and a like calculation of neutral oxygen vacancies was 0.8 eV off."}}, "run_times": {"this_property": ["Our DFT code, r²SCAN single point (60 atoms, 12 k-points): 22 s on 16 vCPUs (AMD EPYC).", "Our DFT code, HSE06 single point (60 atoms, 4 k-points): 5.1 min on 32 vCPUs (AMD EPYC).", "Our DFT code, r²SCAN single point with band energies (60 atoms, 16 k-points, bands at 4 k-points): 32 s on 16 vCPUs (AMD EPYC).", "Our DFT code, r²SCAN DFPT Γ-point phonons, permittivity and Born charges with their ground state (60 atoms, 24 k-points, 90-point k-mesh for the density and further k-points of its own for the field's response): 20 min on 32 vCPUs (AMD EPYC).", "pydefect, finite-size charge corrections, 23 runs: 2 to 3 s each on 4 vCPUs (AMD EPYC), summing to 63 s.", "Its runs, timed or not, include those on the perfect crystal, and any on an element, but not those behind its hull of competing phases."]}}